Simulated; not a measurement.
{"formula": "Sc4Ga3", "space_group": "R-3", "property": "magnetic moments under pressure", "method": {"name": "r²SCAN, from cells of slightly less and more volume with the shape and atoms relaxed, at 0 K", "program": "dft", "known_error": "In our tests of r²SCAN on three strongly magnetic metals, the net moment's fall with pressure was within 12% of the measured one in two of them, but three times too small in YFe₂, and in 29 crystals whose d ln m/d ln V was 1 or more, another meta-GGA found no magnetic order in half, and typically differed by a factor of two in the rest."}, "notes": ["The remaining notes are on the crystal's structure and ground state.", "r²SCAN can give a metal moments that are too large, or that the real one lacks, and can choose the wrong order."], "structure": {"cell": {"a": 12.64, "c": 5.907}, "sites": [["Sc", "3a", 0, 0, 0], ["Sc", "3b", 0, 0, 0.5], ["Sc", "18f", 0.0526, 0.2521, 0.1791], ["Ga", "18f", 0.0487, 0.2241, 0.7001]], "relaxed_in": "r²SCAN", "starting_structure": "a calculated one from the Alexandria database"}, "values": {"log_moment_slope_with_log_volume": 0.32, "hydrostatic_bulk_modulus_GPa": 78.9}, "ground_state": {"method": "r²SCAN", "program": "dft", "energy_above_hull_meV_per_atom": 76, "magnetic_order": "antiferromagnetic"}, "notes_on_the_results": {"notes": ["With 2% less and more volume (steps of 0.02 in ln V), and the shape and atoms relaxed, in the same magnetic order, the pressure changes by +1.64 and −1.51 GPa, which is a bulk modulus of 78.9 GPa. Each 1% of volume changes a by 0.30% and c by 0.39%.", "The integral of the spin density's size, which is 0.16 μB per atom, changes by −0.66% when squeezed and by +0.61% when stretched, so d ln m/d ln V is 0.32."]}, "run_times": {"this_property": ["r²SCAN relaxation in a fixed cell, 7 runs (28 atoms, 160 k-points, spin-polarised): from 71 s to 2.7 min (both of those: 2 steps) on 16 vCPUs, summing to 13 min."]}}